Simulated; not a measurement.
{"formula": "CeNiSn", "space_group": "Pnma", "property": "Mössbauer parameters", "of": {"nucleus": "119Sn"}, "method": {"name": "r²SCAN", "program": "dft", "known_error": "In our tests its isomer shifts missed 27 measured ones by 0.12 mm/s on average, and its splittings were typically a quarter off, and too large for tin(II)."}, "notes": ["The parameters are for atoms at rest. Velocities are for the γ ray of 23.87 keV. The splitting has the sign of eQVzz, for the excited level's tabulated quadrupole moment Q of −132 mb (Stone, IAEA, INDC(NDS)-0833, 2021).", "The hyperfine field rests on the calculated magnetic order, leaves out its orbital and dipolar parts, and isn't given as a value. At Sb in Pd₂MnSb it was 15% too large (Phys. Rev. C 13, OSTI 7362589).", "The isomer shift is against CaSnO₃ or SnO₂, from the density at the nucleus by a straight line that is fitted to the measured shifts of 27 sites. How well it ranks similar crystals hasn't been tested.", "Spin–orbit coupling is left out, which can move the gradients at and beside Ce and Sn. In our tests it moved some heavy elements' by next to nothing, and Bi's in Bi₂Se₃ by over half.", "The gradients are those of the magnetic state, whose order, uneven filling of the orbitals or slight distortion can give a site a gradient or an asymmetry that the structure's symmetry forbids.", "A range runs over a site's atoms, which the magnetic state makes differ.", "The remaining notes are on the crystal's structure and ground state.", "A real form can lie above another if it is made at high pressure or temperature. DFT can also misrank two forms, as r²SCAN puts rutile above anatase, and hcp Co above bcc.", "r²SCAN leaves the 4f electron of trivalent Ce at the Fermi level, which can make an insulator a metal. A partly filled 4f shell has several states in r²SCAN, and a calculation can end in one that is up to 0.1 eV per atom above the lowest.", "r²SCAN can give a metal moments that are too large, or that the real one lacks, and can choose the wrong order."], "caution": "The crystal's structure or ground state is in some doubt; see the notes after the results.", "values": {"sites": {"Sn": {"isomer_shift_mm_per_s": 1.75, "quadrupole_splitting_mm_per_s": {"from": -0.46, "to": -0.44}, "Vzz_1e21_V_per_m2": {"from": 4.88, "to": 5.13}, "asymmetry": {"from": 0.71, "to": 0.75}, "Vzz_axis": "towards a neighbouring Ni", "contact_hyperfine_field_T": null}}}, "structure": {"cell": {"a": 7.575, "b": 4.642, "c": 7.377}, "sites": [["Ce", "4c", 0.0264, 0.25, 0.1935], ["Ni", "4c", 0.312, 0.25, 0.9258], ["Sn", "4c", 0.1809, 0.25, 0.5973]], "relaxed_in": "r²SCAN", "starting_structure": "a measured one from the Crystallography Open Database"}, "ground_state": {"method": "r²SCAN", "program": "dft", "energy_above_hull_meV_per_atom": 27, "magnetic_order": "antiferromagnetic", "kind_of_order_is_decided_in_this_method": false}, "notes_on_the_results": {"notes": ["At Sn the calculation gives a contact hyperfine field of size 1.1 to 4.0 T.", "By Löwdin's projections, Sn's valence shell holds 1.36 s and 3.08 p electrons, of which the p orbital along the axis of Vzz holds 1.01 electrons, and the two across it 1.04 each on average. These counts move charge from anions to cations, so they compare only between sites with like neighbours, and to about 0.03 electron. In our tests an imbalance of under 0.2 electron followed the gradient poorly. In a few test crystals an s electron was worth about +3.6 mm/s of shift, and a p electron −0.4.", "The remaining notes are on the crystal's structure and ground state.", "The crystal lies 27 meV per atom above another structure of this formula, one built by analogy with a form of ThNiSn, in space group F-43m.", "The magnetic order is undecided, since the lowest states are too close to rank with confidence."]}, "run_times": {"this_property": ["r²SCAN single point with electric field gradients, 2 runs (24 atoms, spin-polarised): 4.3 min (192 k-points) and 6.0 min (350 k-points) on 16 vCPUs (AMD EPYC).", "r²SCAN single point (24 atoms, 192 k-points, spin-polarised): 4.5 min on 16 vCPUs (AMD EPYC).", "Together these used 4.0 vCPU-hours."]}}